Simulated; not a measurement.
{"formula": "MgSn(CO3)2", "space_group": "R-3", "property": "relaxed structure and formation energy", "method": {"name": "r²SCAN", "program": "dft", "known_error": "On oxides and halides in our tests, it missed measured formation enthalpies by 0.07 eV per atom and volumes by 1% on average. Its competing phases and elements may have used any of our builds. Put on one zero, their energies agreed within 0.13 meV per atom in nine of ten, but about one magnetic run in fifty ended in another state."}, "notes": ["A learned potential took the relaxation's first steps, and DFT finished it. No distortion of lower symmetry was looked for, except any that an order of spins or orbitals brings, so the crystal may be unstable against one.", "The values with spin–orbit coupling rest on a further run, with no atom moved. All the others leave it out.", "The hull is built from a list of measured and predicted phases of these elements, in the same method. Most of those were relaxed by a learned potential and then loosely by DFT, which in a few left the potential's cell as it was.", "Our list of phases has no other structure of this formula, so none was compared.", "The gap in r²SCAN is typically 20 to 30% too narrow, by our tests."], "structure": {"cell": {"a": 4.903, "c": 16.439}, "sites": [["Mg", "3a", 0, 0, 0], ["Sn", "3b", 0, 0, 0.5], ["C", "6c", 0, 0, 0.2607], ["O", "18f", 0.0484, 0.4358, 0.4074]], "relaxed_in": "r²SCAN", "before_relaxation": {"source": "a calculated one, made by putting other elements into a structure from the Materials Project or the Crystallography Open Database and relaxing it with the learned potential PET-OMat", "space_group": "R-3", "cell": {"a": 4.958, "c": 16.676}, "sites": [["Mg", "3a", 0, 0, 0], ["Sn", "3b", 0, 0, 0.5], ["C", "6c", 0, 0, 0.2607], ["O", "18f", 0.0494, 0.4344, 0.4074]]}}, "values": {"formation_energy_eV_per_atom": -1.769, "energy_above_hull_meV_per_atom": 101, "cohesive_energy_eV_per_atom": 5.49, "band_gap_eV": 4.09, "gap_is_direct": false, "least_direct_gap_eV": 4.24, "density_g_per_cm3": 3.83, "volume_Å3_per_atom": 11.41, "magnetic_order": "none", "formation_energy_with_spin_orbit_eV_per_atom": -1.766, "band_gap_with_spin_orbit_eV": 4.04, "least_direct_gap_with_spin_orbit_eV": 4.18, "dimensions_of_bonding": 3, "is_polar": false, "nearest_neighbours_Å": {"C–O": 1.29, "Mg–O": 2.07, "Sn–O": 2.54}, "neighbours": {"Mg": "6 O at 2.07 Å [MgO₆ octahedron]", "Sn": "6 O at 2.54 Å [SnO₆ octahedron]", "C": "3 O at 1.29 Å", "O": "1 C at 1.29 Å, 1 Mg at 2.07 Å and 1 Sn at 2.54 Å"}, "shortest_distances_of_other_pairs_Å": {"Mg–Sn": 3.94}, "lowest_mixture_of_other_formulas": [{"formula": "MgCO3", "space_group": "R-3c", "share_of_atoms": 0.5, "formation_energy_eV_per_atom": -2.211, "structure_is_from": "the Materials Project"}, {"formula": "SnO2", "space_group": "P4_2/mnm", "share_of_atoms": 0.3, "formation_energy_eV_per_atom": -1.869, "structure_is_from": "the Materials Project"}, {"formula": "CO2", "space_group": "Pa-3", "share_of_atoms": 0.15, "formation_energy_eV_per_atom": -1.365, "structure_is_from": "the Materials Project"}, {"formula": "C", "share_of_atoms": 0.05}], "energy_above_that_mixture_meV_per_atom": 101}, "notes_on_the_results": {"notes": ["Through its 6 O, Mg shares corners with 6 Sn and 6 C. Through its 6 O, Sn shares corners with 6 Mg and 6 C. Through its 3 O, C shares corners with 3 Mg and 3 Sn.", "The formation energy is relative to hcp Mg, grey Sn, graphite and O₂ molecules.", "No moments survive from a start with parallel spins.", "The band gap is indirect, from a point near k = (0.24, 0.2, 1.15) to the zone-boundary point k = (0.5, 0, 0.5). The least direct gap lies at a point near k = (0.02, 0.45, 1.15). Here k is in the reciprocal axes of the conventional cell."]}, "run_times": {"relaxation_and_ground_state": ["The learned potential PET-MAD, first guess at the structure, which DFT may not use (10 atoms): 9 s on 4 vCPUs (AMD EPYC).", "r²SCAN single point, 2 runs (10 atoms): 6 s (4×4×4 k-mesh) and 8 s (98 k-points, spin-polarised) on 4 vCPUs (AMD EPYC).", "r²SCAN relaxation (10 atoms, 98 k-points, 7 steps): 12 s on 4 vCPUs (AMD EPYC).", "r²SCAN relaxation (10 atoms, 432 k-points, 2 steps): 6 s on 16 vCPUs (AMD EPYC).", "r²SCAN single point with band energies, 3 runs (10 atoms, 81 k-points): from 7 s (bands at 38 k-points) to 12 s (bands at 139 k-points) on 4 vCPUs (AMD EPYC), summing to 28 s.", "r²SCAN+SOC single point with band energies (10 atoms, 4×4×4 k-mesh, bands at 11 k-points): 11 s on 4 vCPUs (AMD EPYC).", "Together these used 6.5 vCPU-minutes."]}}